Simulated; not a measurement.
{"material": "amorphous Al₀.₇Ge₀.₃O₁.₆₅ on GaN", "family": "amorphous insulators on GaN and silicon carbide", "design": {"channel": "GaN", "host": "Al", "guest": "Ge", "share": 0.3, "nitrogen": 0}, "what": "one periodic stack of amorphous Al₀.₇Ge₀.₃O₁.₆₅ and GaN(0001), with two interfaces", "formula": "Al32Ga120Ge14H18N120O85", "method": "Quenched from the melt with the learned potential PET-MAD, and partly relaxed in r²SCAN with the channel's inner planes held. The barriers use this stack's line-up, HSE06 edges for the channel, and dielectric-dependent PBE0 edges for the vibrating glass. The channel is two mirrored halves, whose backs are capped with hydrogen and face each other across a gap.", "check_against_measurements": {"summary": "Barriers for holes were compared with 18 photoemission values from three groups, mostly of simple oxides on GaN. A change of insulator within one group's values was 0.63 eV off, against 1.03 eV for predicting no change, but among the metal oxides alone it was hardly better than predicting no change. Barriers for electrons failed the same check (1.6 eV off, no better than no change), and oxynitrides, the interface's own dipole and the other properties are unchecked.", "properties": {"barrier for holes": {"bar": "missed, with an error in a change of 0.63 eV, where 0.5 was allowed and predicting no change gives 1.03", "least_change_taken_as_resolved": "0.65 eV"}}, "failed": {"barrier for electrons": "an error in a change of 1.63 eV, against a bar of 0.50 and 1.60 for predicting no change"}}, "known_limit": "Against 12 measured cases on GaN and SiC, ten of this method's conduction edges were within about 0.8 eV, as often high as low. MgO's was about 3 eV too low, and that of an oxide of Al and Ti 1.5 eV too high. So a change in the barrier for electrons between insulators was no better than predicting none.", "caveats": ["By our own rule, a cell is partly crystallised if its cations' strongest Bragg peak is over half a perfect crystal's. Glassy ones have 0.15 to 0.4 of it, and some lie between.", "The hybrid's gaps of these glasses can miss those of real films by about 2 eV either way. Silica's is 9.9 eV against a measured 8.9 (Afanas'ev and Stesmans, 2000), and MgO's barriers on GaN are 2.3 eV for holes and 0.1 for electrons, against a measured 1.2 and 2.8 (Supardan and colleagues, 2019)."], "against_photoemission": "This very pair wasn't compared. In the check's Al₂O₃ on GaN, the insulator's conduction edge over the channel's valence edge is 0.13 eV above the median of 3 series of measurements (whose values span 0.8 eV), and the barrier for holes is within 0.1 eV of the median of 2 series of measurements (whose values span 0.8 eV). This design may miss by another amount.", "quench_ps": 13.8, "partly_crystallised": false, "strongest_bragg_peak_of_the_cations": 0.304, "barriers_ev": {"electrons": 2.206, "holes": 1.295}, "r2scan_gap_at_one_k_point_ev": 1.997, "largest_force_left_ev_angstrom": 0.05, "structure_from_learned_potential": {"lattice_angstrom": [[9.567, 5.524, 0.0], [-9.567, 5.524, 0.0], [0.0, 0.0, 47.838]], "sites_fractional": [["Ga", 0.0018, 0.5056, 0.5872], ["Ga", 0.1709, 0.8371, 0.5845], ["Ga", 0.0042, 0.0011, 0.5844], ["Ga", 0.1682, 0.335, 0.5858], ["Ga", 0.333, 0.6752, 0.5867], ["Ga", 0.3388, 0.1735, 0.5863], ["Ga", 0.4974, 0.5013, 0.5875], ["Ga", 0.666, 0.8314, 0.5857], ["Ga", 0.5037, 0.0037, 0.5859], ["Ga", 0.6734, 0.3414, 0.5885], ["Ga", 0.8387, 0.6704, 0.588], ["Ga", 0.8365, 0.1663, 0.5848], ["N", 0.1671, 0.6688, 0.5726], ["N", 0.339, 0.0059, 0.573], ["N", 0.1686, 0.1691, 0.572], ["N", 0.3322, 0.505, 0.5735], ["N", 0.5024, 0.837, 0.5721], ["N", 0.5089, 0.342, 0.5731], ["N", 0.6675, 0.6656, 0.5744], ["N", 0.8341, 0.9972, 0.5724], ["N", 0.6706, 0.1715, 0.574], ["N", 0.8367, 0.5048, 0.5731], ["N", 0.0039, 0.8361, 0.5721], ["N", 0.0013, 0.3362, 0.5736], ["Ga", 0.1666, 0.6664, 0.5321], ["Ga", 0.3344, 0.0013, 0.5322], ["Ga", 0.1672, 0.167, 0.5318], ["Ga", 0.3336, 0.5009, 0.5325], ["Ga", 0.5001, 0.8337, 0.5319], ["Ga", 0.502, 0.3352, 0.5327], ["Ga", 0.6669, 0.6659, 0.5329], ["Ga", 0.8332, 0.9991, 0.5317], ["Ga", 0.6668, 0.1678, 0.5326], ["Ga", 0.8334, 0.5006, 0.5327], ["Ga", 1.0, 0.8331, 0.5318], ["Ga", 0.0006, 0.3343, 0.5324], ["N", 0.0, 0.5, 0.5188], ["N", 0.1667, 0.8333, 0.5188], ["N", 0.0, 0.0, 0.5188], ["N", 0.1667, 0.3333, 0.5188], ["N", 0.3333, 0.6667, 0.5188], ["N", 0.3333, 0.1667, 0.5188], ["N", 0.5, 0.5, 0.5188], ["N", 0.6667, 0.8333, 0.5188], ["N", 0.5, 0.0, 0.5188], ["N", 0.6667, 0.3333, 0.5188], ["N", 0.8333, 0.6667, 0.5188], ["N", 0.8333, 0.1667, 0.5188], ["Ga", 0.0, 0.5, 0.4779], ["Ga", 0.1667, 0.8333, 0.4779], ["Ga", 0.0, 0.0, 0.4779], ["Ga", 0.1667, 0.3333, 0.4779], ["Ga", 0.3333, 0.6667, 0.4779], ["Ga", 0.3333, 0.1667, 0.4779], ["Ga", 0.5, 0.5, 0.4779], ["Ga", 0.6667, 0.8333, 0.4779], ["Ga", 0.5, 0.0, 0.4779], ["Ga", 0.6667, 0.3333, 0.4779], ["Ga", 0.8333, 0.6667, 0.4779], ["Ga", 0.8333, 0.1667, 0.4779], ["N", 0.1667, 0.6667, 0.4645], ["N", 0.3333, 1.0, 0.4645], ["N", 0.1667, 0.1667, 0.4645], ["N", 0.3333, 0.5, 0.4645], ["N", 0.5, 0.8333, 0.4645], ["N", 0.5, 0.3333, 0.4645], ["N", 0.6667, 0.6667, 0.4645], ["N", 0.8333, 1.0, 0.4645], ["N", 0.6667, 0.1667, 0.4645], ["N", 0.8333, 0.5, 0.4645], ["N", 0.0, 0.8333, 0.4645], ["N", 1.0, 0.3333, 0.4645], ["Ga", 0.1667, 0.6667, 0.4236], ["Ga", 0.3333, 1.0, 0.4236], ["Ga", 0.1667, 0.1667, 0.4236], ["Ga", 0.3333, 0.5, 0.4236], ["Ga", 0.5, 0.8333, 0.4236], ["Ga", 0.5, 0.3333, 0.4236], ["Ga", 0.6667, 0.6667, 0.4236], ["Ga", 0.8333, 1.0, 0.4236], ["Ga", 0.6667, 0.1667, 0.4236], ["Ga", 0.8333, 0.5, 0.4236], ["Ga", 0.0, 0.8333, 0.4236], ["Ga", 1.0, 0.3333, 0.4236], ["N", 0.0, 0.5, 0.4103], ["N", 0.1667, 0.8333, 0.4103], ["N", 0.0, 0.0, 0.4103], ["N", 0.1667, 0.3333, 0.4103], ["N", 0.3333, 0.6667, 0.4103], ["N", 0.3333, 0.1667, 0.4103], ["N", 0.5, 0.5, 0.4103], ["N", 0.6667, 0.8333, 0.4103], ["N", 0.5, 0.0, 0.4103], ["N", 0.6667, 0.3333, 0.4103], ["N", 0.8333, 0.6667, 0.4103], ["N", 0.8333, 0.1667, 0.4103], ["Ga", 0.0, 0.5, 0.3693], ["Ga", 0.1667, 0.8333, 0.3693], ["Ga", 0.0, 0.0, 0.3693], ["Ga", 0.1667, 0.3333, 0.3693], ["Ga", 0.3333, 0.6667, 0.3693], ["Ga", 0.3333, 0.1667, 0.3693], ["Ga", 0.5, 0.5, 0.3693], ["Ga", 0.6667, 0.8333, 0.3693], ["Ga", 0.5, 0.0, 0.3693], ["Ga", 0.6667, 0.3333, 0.3693], ["Ga", 0.8333, 0.6667, 0.3693], ["Ga", 0.8333, 0.1667, 0.3693], ["N", 0.1667, 0.6667, 0.356], ["N", 0.3333, 1.0, 0.356], ["N", 0.1667, 0.1667, 0.356], ["N", 0.3333, 0.5, 0.356], ["N", 0.5, 0.8333, 0.356], ["N", 0.5, 0.3333, 0.356], ["N", 0.6667, 0.6667, 0.356], ["N", 0.8333, 1.0, 0.356], ["N", 0.6667, 0.1667, 0.356], ["N", 0.8333, 0.5, 0.356], ["N", 0.0, 0.8333, 0.356], ["N", 1.0, 0.3333, 0.356], ["H", 0.3333, 1.0, 0.3346], ["H", 0.1667, 0.1667, 0.3346], ["H", 0.3333, 0.5, 0.3346], ["H", 0.5, 0.8333, 0.3346], ["H", 0.6667, 0.6667, 0.3346], ["H", 0.6667, 0.1667, 0.3346], ["H", 0.8333, 0.5, 0.3346], ["H", 0.0, 0.8333, 0.3346], ["H", 1.0, 0.3333, 0.3346], ["Ga", 0.9935, 0.4975, 0.0006], ["Ga", 0.1699, 0.8385, 0.0024], ["Ga", 0.9963, 0.9972, 0.9998], ["Ga", 0.1629, 0.3318, 0.9962], ["Ga", 0.3225, 0.6585, 0.002], ["Ga", 0.3382, 0.1689, 0.0007], ["Ga", 0.4956, 0.4975, 0.0006], ["Ga", 0.6558, 0.8284, 0.9984], ["Ga", 0.5042, 0.0043, 0.0041], ["Ga", 0.6654, 0.3373, 0.0001], ["Ga", 0.8369, 0.6702, 0.9998], ["Ga", 0.8303, 0.1638, 0.9998], ["N", 0.1596, 0.6657, 0.0138], ["N", 0.3361, 0.0024, 0.0153], ["N", 0.166, 0.1675, 0.0112], ["N", 0.326, 0.4936, 0.0138], ["N", 0.4929, 0.8284, 0.0139], ["N", 0.5012, 0.3348, 0.015], ["N", 0.6669, 0.6686, 0.0117], ["N", 0.8267, 0.9936, 0.0127], ["N", 0.671, 0.1739, 0.0142], ["N", 0.8315, 0.5022, 0.0137], ["N", 0.0004, 0.8352, 0.0141], ["N", 0.9982, 0.3313, 0.0124], ["Ga", 0.1655, 0.6664, 0.0547], ["Ga", 0.3336, 0.0008, 0.0554], ["Ga", 0.1668, 0.1677, 0.0533], ["Ga", 0.3318, 0.4978, 0.0542], ["Ga", 0.4995, 0.8321, 0.0547], ["Ga", 0.5006, 0.3335, 0.0548], ["Ga", 0.6669, 0.6672, 0.0536], ["Ga", 0.8322, 0.9987, 0.0538], ["Ga", 0.6685, 0.1691, 0.0548], ["Ga", 0.833, 0.5002, 0.0544], ["Ga", 0.9997, 0.8336, 0.0546], ["Ga", 0.0005, 0.3329, 0.0536], ["N", 0.0, 0.5, 0.0677], ["N", 0.1667, 0.8333, 0.0677], ["N", 0.0, 0.0, 0.0677], ["N", 0.1667, 0.3333, 0.0677], ["N", 0.3333, 0.6667, 0.0677], ["N", 0.3333, 0.1667, 0.0677], ["N", 0.5, 0.5, 0.0677], ["N", 0.6667, 0.8333, 0.0677], ["N", 0.5, 0.0, 0.0677], ["N", 0.6667, 0.3333, 0.0677], ["N", 0.8333, 0.6667, 0.0677], ["N", 0.8333, 0.1667, 0.0677], ["Ga", 0.0, 0.5, 0.1086], ["Ga", 0.1667, 0.8333, 0.1086], ["Ga", 0.0, 0.0, 0.1086], ["Ga", 0.1667, 0.3333, 0.1086], ["Ga", 0.3333, 0.6667, 0.1086], ["Ga", 0.3333, 0.1667, 0.1086], ["Ga", 0.5, 0.5, 0.1086], ["Ga", 0.6667, 0.8333, 0.1086], ["Ga", 0.5, 0.0, 0.1086], ["Ga", 0.6667, 0.3333, 0.1086], ["Ga", 0.8333, 0.6667, 0.1086], ["Ga", 0.8333, 0.1667, 0.1086], ["N", 0.1667, 0.6667, 0.122], ["N", 0.3333, 1.0, 0.122], ["N", 0.1667, 0.1667, 0.122], ["N", 0.3333, 0.5, 0.122], ["N", 0.5, 0.8333, 0.122], ["N", 0.5, 0.3333, 0.122], ["N", 0.6667, 0.6667, 0.122], ["N", 0.8333, 1.0, 0.122], ["N", 0.6667, 0.1667, 0.122], ["N", 0.8333, 0.5, 0.122], ["N", 0.0, 0.8333, 0.122], ["N", 1.0, 0.3333, 0.122], ["Ga", 0.1667, 0.6667, 0.1629], ["Ga", 0.3333, 1.0, 0.1629], ["Ga", 0.1667, 0.1667, 0.1629], ["Ga", 0.3333, 0.5, 0.1629], ["Ga", 0.5, 0.8333, 0.1629], ["Ga", 0.5, 0.3333, 0.1629], ["Ga", 0.6667, 0.6667, 0.1629], ["Ga", 0.8333, 1.0, 0.1629], ["Ga", 0.6667, 0.1667, 0.1629], ["Ga", 0.8333, 0.5, 0.1629], ["Ga", 0.0, 0.8333, 0.1629], ["Ga", 1.0, 0.3333, 0.1629], ["N", 0.0, 0.5, 0.1763], ["N", 0.1667, 0.8333, 0.1763], ["N", 0.0, 0.0, 0.1763], ["N", 0.1667, 0.3333, 0.1763], ["N", 0.3333, 0.6667, 0.1763], ["N", 0.3333, 0.1667, 0.1763], ["N", 0.5, 0.5, 0.1763], ["N", 0.6667, 0.8333, 0.1763], ["N", 0.5, 0.0, 0.1763], ["N", 0.6667, 0.3333, 0.1763], ["N", 0.8333, 0.6667, 0.1763], ["N", 0.8333, 0.1667, 0.1763], ["Ga", 0.0, 0.5, 0.2172], ["Ga", 0.1667, 0.8333, 0.2172], ["Ga", 0.0, 0.0, 0.2172], ["Ga", 0.1667, 0.3333, 0.2172], ["Ga", 0.3333, 0.6667, 0.2172], ["Ga", 0.3333, 0.1667, 0.2172], ["Ga", 0.5, 0.5, 0.2172], ["Ga", 0.6667, 0.8333, 0.2172], ["Ga", 0.5, 0.0, 0.2172], ["Ga", 0.6667, 0.3333, 0.2172], ["Ga", 0.8333, 0.6667, 0.2172], ["Ga", 0.8333, 0.1667, 0.2172], ["N", 0.1667, 0.6667, 0.2305], ["N", 0.3333, 1.0, 0.2305], ["N", 0.1667, 0.1667, 0.2305], ["N", 0.3333, 0.5, 0.2305], ["N", 0.5, 0.8333, 0.2305], ["N", 0.5, 0.3333, 0.2305], ["N", 0.6667, 0.6667, 0.2305], ["N", 0.8333, 1.0, 0.2305], ["N", 0.6667, 0.1667, 0.2305], ["N", 0.8333, 0.5, 0.2305], ["N", 0.0, 0.8333, 0.2305], ["N", 1.0, 0.3333, 0.2305], ["H", 0.3333, 1.0, 0.2519], ["H", 0.1667, 0.1667, 0.2519], ["H", 0.3333, 0.5, 0.2519], ["H", 0.5, 0.8333, 0.2519], ["H", 0.6667, 0.6667, 0.2519], ["H", 0.6667, 0.1667, 0.2519], ["H", 0.8333, 0.5, 0.2519], ["H", 0.0, 0.8333, 0.2519], ["H", 1.0, 0.3333, 0.2519], ["O", 0.8189, 0.8598, 0.8588], ["O", 0.1705, 0.4982, 0.6916], ["Al", 0.6701, 0.9946, 0.6368], ["O", 0.3399, 0.9139, 0.7487], ["Al", 0.8432, 0.5159, 0.9453], ["Al", 0.3643, 0.999, 0.9491], ["O", 0.9116, 0.0708, 0.9135], ["O", 0.7822, 0.6133, 0.7176], ["O", 0.7077, 0.0513, 0.7288], ["O", 0.8394, 0.123, 0.6231], ["Al", 0.2172, 0.904, 0.6902], ["Al", 0.3247, 0.1712, 0.9033], ["O", 0.4515, 0.2938, 0.7359], ["Al", 0.0443, 0.1349, 0.9375], ["Ge", 0.0256, 0.3335, 0.6833], ["O", 0.4765, 0.4713, 0.9639], ["Al", 0.8675, 0.0333, 0.8794], ["Ge", 0.8319, 0.5137, 0.8743], ["O", 0.1036, 0.7873, 0.7753], ["Al", 0.4186, 0.7117, 0.9401], ["O", 0.022, 0.1016, 0.8566], ["Ge", 0.4002, 0.1879, 0.6824], ["Al", 0.4758, 0.6786, 0.6396], ["O", 0.1863, 0.1316, 0.9243], ["Ge", 0.683, 0.8298, 0.791], ["Ge", 0.6901, 0.6951, 0.7321], ["O", 0.044, 0.9201, 0.8168], ["O", 0.5807, 0.2883, 0.6864], ["O", 0.0555, 0.7944, 0.9147], ["Al", 0.8144, 0.2283, 0.7334], ["Al", 0.3431, 0.6968, 0.696], ["O", 0.9943, 0.98, 0.9611], ["O", 0.6457, 0.1905, 0.8193], ["O", 0.182, 0.8545, 0.6233], ["O", 0.8104, 0.1235, 0.9621], ["O", 0.1937, 0.8888, 0.9646], ["O", 0.2972, 0.1123, 0.7792], ["Ge", 0.656, 0.0032, 0.9462], ["Al", 0.1276, 0.4865, 0.9449], ["O", 0.595, 0.8234, 0.9589], ["O", 0.0243, 0.1845, 0.6725], ["O", 0.3923, 0.5793, 0.9177], ["Al", 0.6776, 0.2163, 0.7849], ["O", 0.4514, 0.5144, 0.6262], ["Al", 0.7142, 0.4291, 0.7032], ["O", 0.0101, 0.6208, 0.8683], ["O", 0.8775, 0.3241, 0.6676], ["O", 0.7482, 0.4138, 0.7903], ["O", 0.3079, 0.0639, 0.7115], ["O", 0.8779, 0.7022, 0.6248], ["O", 0.2183, 0.2387, 0.8195], ["O", 0.8295, 0.9837, 0.8045], ["O", 0.8479, 0.5369, 0.6763], ["O", 0.7483, 0.83, 0.7071], ["O", 0.337, 0.2991, 0.6741], ["Ge", 0.4286, 0.4798, 0.8951], ["Al", 0.1431, 0.4724, 0.7314], ["Al", 0.0336, 0.8498, 0.947], ["O", 0.7449, 0.345, 0.859], ["Ge", 0.1264, 0.708, 0.8963], ["O", 0.7822, 0.375, 0.7302], ["Ge", 0.3645, 0.2743, 0.8008], ["O", 0.1118, 0.3162, 0.9564], ["Al", 0.2071, 0.2099, 0.8547], ["O", 0.5148, 0.5749, 0.7292], ["O", 0.0943, 0.7678, 0.7163], ["O", 0.6363, 0.8254, 0.6249], ["O", 0.6245, 0.7071, 0.8174], ["O", 0.1585, 0.3028, 0.6248], ["O", 0.5139, 0.9944, 0.6256], ["Al", 0.3381, 0.8787, 0.6419], ["O", 0.2847, 0.7967, 0.6762], ["O", 0.8904, 0.6836, 0.9616], ["Al", 0.4511, 0.955, 0.8998], ["O", 0.8407, 0.2649, 0.7694], ["O", 0.3969, 0.1743, 0.9643], ["O", 0.6249, 0.0001, 0.9113], ["O", 0.5541, 0.1256, 0.7587], ["Al", 0.0042, 0.1477, 0.6374], ["O", 0.4921, 0.8456, 0.7161], ["Ge", 0.1748, 0.7432, 0.7476], ["O", 0.9755, 0.4833, 0.9611], ["Ge", 0.8593, 0.4431, 0.6456], ["O", 0.3759, 0.8397, 0.9301], ["O", 0.7794, 0.0945, 0.8612], ["O", 0.9825, 0.307, 0.7197], ["Ge", 0.6595, 0.9217, 0.7018], ["O", 0.5253, 0.0279, 0.9656], ["O", 0.6792, 0.387, 0.9611], ["Al", 0.6727, 0.1549, 0.8535], ["O", 0.4272, 0.4263, 0.7812], ["O", 0.4654, 0.3504, 0.9127], ["O", 0.6948, 0.0124, 0.6717], ["O", 0.5708, 0.8778, 0.7763], ["O", 0.4971, 0.3174, 0.8249], ["O", 0.0409, 0.8443, 0.6732], ["Al", 0.5196, 0.9462, 0.7488], ["O", 0.281, 0.8402, 0.8797], ["Al", 0.9397, 0.6992, 0.6954], ["Al", 0.6837, 0.6823, 0.8492], ["Ge", 0.9336, 0.9682, 0.8302], ["O", 0.129, 0.5714, 0.9143], ["O", 0.3025, 0.9423, 0.8208], ["O", 0.5042, 0.0489, 0.8672], ["Ge", 0.3978, 0.4125, 0.7451], ["O", 0.7528, 0.5623, 0.8461], ["O", 0.5676, 0.6001, 0.8761], ["O", 0.333, 0.0287, 0.6626], ["O", 0.0143, 0.0008, 0.6246], ["Al", 0.6759, 0.3823, 0.8259], ["O", 0.4007, 0.0723, 0.9157], ["O", 0.0464, 0.5411, 0.7538], ["O", 0.7054, 0.3597, 0.6266], ["O", 0.2826, 0.1095, 0.8681], ["O", 0.4668, 0.6866, 0.6748], ["O", 0.2333, 0.3871, 0.7403], ["Al", 0.3295, 0.3373, 0.6391], ["O", 0.2811, 0.6132, 0.9645], ["O", 0.0094, 0.5177, 0.6254], ["O", 0.3483, 0.7172, 0.6249], ["O", 0.2644, 0.6594, 0.7312], ["O", 0.2809, 0.3475, 0.8787], ["O", 0.3623, 0.2213, 0.622], ["Al", 0.3312, 0.9865, 0.8545], ["Al", 0.8724, 0.443, 0.764], ["Al", 0.3872, 0.1121, 0.747], ["O", 0.8022, 0.5039, 0.91], ["Al", 0.1836, 0.9339, 0.7973], ["O", 0.7505, 0.763, 0.7648], ["Al", 0.5048, 0.3463, 0.9491], ["Al", 0.0257, 0.8504, 0.6365]]}, "structure_after_r2scan": {"lattice_angstrom": [[9.567, 5.524, 0.0], [-9.567, 5.524, 0.0], [0.0, 0.0, 47.838]], "sites_fractional": [["Ga", 0.0022, 0.5049, 0.5871], ["Ga", 0.171, 0.8362, 0.5847], ["Ga", 0.0043, 1.0, 0.5846], ["Ga", 0.1683, 0.3338, 0.5861], ["Ga", 0.3333, 0.6739, 0.5867], ["Ga", 0.3392, 0.1728, 0.5862], ["Ga", 0.4976, 0.5002, 0.5877], ["Ga", 0.666, 0.8308, 0.5858], ["Ga", 0.5035, 0.0025, 0.5863], ["Ga", 0.6743, 0.3402, 0.5886], ["Ga", 0.8387, 0.6695, 0.5879], ["Ga", 0.8366, 0.1653, 0.5851], ["N", 0.1677, 0.6684, 0.5726], ["N", 0.3393, 0.005, 0.5731], ["N", 0.1687, 0.1683, 0.5721], ["N", 0.3325, 0.5038, 0.5736], ["N", 0.5025, 0.8362, 0.5721], ["N", 0.5097, 0.3416, 0.5733], ["N", 0.6674, 0.6649, 0.5744], ["N", 0.8344, 0.9964, 0.5724], ["N", 0.6707, 0.17, 0.5741], ["N", 0.8371, 0.5041, 0.573], ["N", 0.0043, 0.8355, 0.5721], ["N", 0.0015, 0.3351, 0.5738], ["Ga", 0.1667, 0.6664, 0.5321], ["Ga", 0.3345, 0.0012, 0.5323], ["Ga", 0.1672, 0.1669, 0.5319], ["Ga", 0.3334, 0.5007, 0.5326], ["Ga", 0.5001, 0.8337, 0.532], ["Ga", 0.5023, 0.3353, 0.5327], ["Ga", 0.6668, 0.6658, 0.533], ["Ga", 0.8332, 0.999, 0.5318], ["Ga", 0.6668, 0.1676, 0.5327], ["Ga", 0.8335, 0.5005, 0.5327], ["Ga", 0.0001, 0.8331, 0.5319], ["Ga", 0.0006, 0.3342, 0.5325], ["N", 0.0, 0.5, 0.5188], ["N", 0.1667, 0.8333, 0.5188], ["N", 0.0, 0.0, 0.5188], ["N", 0.1667, 0.3333, 0.5188], ["N", 0.3333, 0.6667, 0.5188], ["N", 0.3333, 0.1667, 0.5188], ["N", 0.5, 0.5, 0.5188], ["N", 0.6667, 0.8333, 0.5188], ["N", 0.5, 0.0, 0.5188], ["N", 0.6667, 0.3333, 0.5188], ["N", 0.8333, 0.6667, 0.5188], ["N", 0.8333, 0.1667, 0.5188], ["Ga", 0.0, 0.5, 0.4779], ["Ga", 0.1667, 0.8333, 0.4779], ["Ga", 0.0, 0.0, 0.4779], ["Ga", 0.1667, 0.3333, 0.4779], ["Ga", 0.3333, 0.6667, 0.4779], ["Ga", 0.3333, 0.1667, 0.4779], ["Ga", 0.5, 0.5, 0.4779], ["Ga", 0.6667, 0.8333, 0.4779], ["Ga", 0.5, 0.0, 0.4779], ["Ga", 0.6667, 0.3333, 0.4779], ["Ga", 0.8333, 0.6667, 0.4779], ["Ga", 0.8333, 0.1667, 0.4779], ["N", 0.1667, 0.6667, 0.4645], ["N", 0.3333, 1.0, 0.4645], ["N", 0.1667, 0.1667, 0.4645], ["N", 0.3333, 0.5, 0.4645], ["N", 0.5, 0.8333, 0.4645], ["N", 0.5, 0.3333, 0.4645], ["N", 0.6667, 0.6667, 0.4645], ["N", 0.8333, 1.0, 0.4645], ["N", 0.6667, 0.1667, 0.4645], ["N", 0.8333, 0.5, 0.4645], ["N", 0.0, 0.8333, 0.4645], ["N", 1.0, 0.3333, 0.4645], ["Ga", 0.1667, 0.6667, 0.4236], ["Ga", 0.3333, 1.0, 0.4236], ["Ga", 0.1667, 0.1667, 0.4236], ["Ga", 0.3333, 0.5, 0.4236], ["Ga", 0.5, 0.8333, 0.4236], ["Ga", 0.5, 0.3333, 0.4236], ["Ga", 0.6667, 0.6667, 0.4236], ["Ga", 0.8333, 1.0, 0.4236], ["Ga", 0.6667, 0.1667, 0.4236], ["Ga", 0.8333, 0.5, 0.4236], ["Ga", 0.0, 0.8333, 0.4236], ["Ga", 1.0, 0.3333, 0.4236], ["N", 0.0, 0.5, 0.4103], ["N", 0.1667, 0.8333, 0.4103], ["N", 0.0, 0.0, 0.4103], ["N", 0.1667, 0.3333, 0.4103], ["N", 0.3333, 0.6667, 0.4103], ["N", 0.3333, 0.1667, 0.4103], ["N", 0.5, 0.5, 0.4103], ["N", 0.6667, 0.8333, 0.4103], ["N", 0.5, 0.0, 0.4103], ["N", 0.6667, 0.3333, 0.4103], ["N", 0.8333, 0.6667, 0.4103], ["N", 0.8333, 0.1667, 0.4103], ["Ga", 0.0, 0.5, 0.3693], ["Ga", 0.1667, 0.8333, 0.3693], ["Ga", 0.0, 0.0, 0.3693], ["Ga", 0.1667, 0.3333, 0.3693], ["Ga", 0.3333, 0.6667, 0.3693], ["Ga", 0.3333, 0.1667, 0.3693], ["Ga", 0.5, 0.5, 0.3693], ["Ga", 0.6667, 0.8333, 0.3693], ["Ga", 0.5, 0.0, 0.3693], ["Ga", 0.6667, 0.3333, 0.3693], ["Ga", 0.8333, 0.6667, 0.3693], ["Ga", 0.8333, 0.1667, 0.3693], ["N", 0.1667, 0.6667, 0.356], ["N", 0.3333, 1.0, 0.356], ["N", 0.1667, 0.1667, 0.356], ["N", 0.3333, 0.5, 0.356], ["N", 0.5, 0.8333, 0.356], ["N", 0.5, 0.3333, 0.356], ["N", 0.6667, 0.6667, 0.356], ["N", 0.8333, 1.0, 0.356], ["N", 0.6667, 0.1667, 0.356], ["N", 0.8333, 0.5, 0.356], ["N", 0.0, 0.8333, 0.356], ["N", 1.0, 0.3333, 0.356], ["H", 0.3333, 1.0, 0.3346], ["H", 0.1667, 0.1667, 0.3346], ["H", 0.3333, 0.5, 0.3346], ["H", 0.5, 0.8333, 0.3346], ["H", 0.6667, 0.6667, 0.3346], ["H", 0.6667, 0.1667, 0.3346], ["H", 0.8333, 0.5, 0.3346], ["H", 0.0, 0.8333, 0.3346], ["H", 1.0, 0.3333, 0.3346], ["Ga", 0.9928, 0.496, 0.0004], ["Ga", 0.1685, 0.8368, 0.0023], ["Ga", 0.9948, 0.9949, 0.9997], ["Ga", 0.1616, 0.3295, 0.996], ["Ga", 0.3219, 0.6568, 0.0017], ["Ga", 0.3373, 0.167, 0.0006], ["Ga", 0.4946, 0.4954, 0.0003], ["Ga", 0.655, 0.8267, 0.9982], ["Ga", 0.5027, 0.0027, 0.0039], ["Ga", 0.6649, 0.3358, 0.0001], ["Ga", 0.8359, 0.6683, 0.9997], ["Ga", 0.829, 0.1621, 0.9996], ["N", 0.1592, 0.6644, 0.0137], ["N", 0.3349, 0.0008, 0.0153], ["N", 0.165, 0.1656, 0.0111], ["N", 0.3254, 0.492, 0.0136], ["N", 0.4921, 0.827, 0.0138], ["N", 0.5005, 0.3329, 0.0149], ["N", 0.6659, 0.667, 0.0116], ["N", 0.8258, 0.9923, 0.0127], ["N", 0.6699, 0.1722, 0.0141], ["N", 0.8311, 0.5008, 0.0138], ["N", 0.9994, 0.8334, 0.0142], ["N", 0.9974, 0.3296, 0.0123], ["Ga", 0.1655, 0.6663, 0.0545], ["Ga", 0.3335, 0.0007, 0.0553], ["Ga", 0.1667, 0.1676, 0.0532], ["Ga", 0.3317, 0.4976, 0.0541], ["Ga", 0.4993, 0.8319, 0.0546], ["Ga", 0.5005, 0.3334, 0.0547], ["Ga", 0.6668, 0.6671, 0.0534], ["Ga", 0.832, 0.9985, 0.0537], ["Ga", 0.6683, 0.169, 0.0547], ["Ga", 0.833, 0.5001, 0.0543], ["Ga", 0.9995, 0.8334, 0.0546], ["Ga", 0.0004, 0.3327, 0.0535], ["N", 0.0, 0.5, 0.0677], ["N", 0.1667, 0.8333, 0.0677], ["N", 0.0, 0.0, 0.0677], ["N", 0.1667, 0.3333, 0.0677], ["N", 0.3333, 0.6667, 0.0677], ["N", 0.3333, 0.1667, 0.0677], ["N", 0.5, 0.5, 0.0677], ["N", 0.6667, 0.8333, 0.0677], ["N", 0.5, 0.0, 0.0677], ["N", 0.6667, 0.3333, 0.0677], ["N", 0.8333, 0.6667, 0.0677], ["N", 0.8333, 0.1667, 0.0677], ["Ga", 0.0, 0.5, 0.1086], ["Ga", 0.1667, 0.8333, 0.1086], ["Ga", 0.0, 0.0, 0.1086], ["Ga", 0.1667, 0.3333, 0.1086], ["Ga", 0.3333, 0.6667, 0.1086], ["Ga", 0.3333, 0.1667, 0.1086], ["Ga", 0.5, 0.5, 0.1086], ["Ga", 0.6667, 0.8333, 0.1086], ["Ga", 0.5, 0.0, 0.1086], ["Ga", 0.6667, 0.3333, 0.1086], ["Ga", 0.8333, 0.6667, 0.1086], ["Ga", 0.8333, 0.1667, 0.1086], ["N", 0.1667, 0.6667, 0.122], ["N", 0.3333, 1.0, 0.122], ["N", 0.1667, 0.1667, 0.122], ["N", 0.3333, 0.5, 0.122], ["N", 0.5, 0.8333, 0.122], ["N", 0.5, 0.3333, 0.122], ["N", 0.6667, 0.6667, 0.122], ["N", 0.8333, 1.0, 0.122], ["N", 0.6667, 0.1667, 0.122], ["N", 0.8333, 0.5, 0.122], ["N", 0.0, 0.8333, 0.122], ["N", 1.0, 0.3333, 0.122], ["Ga", 0.1667, 0.6667, 0.1629], ["Ga", 0.3333, 1.0, 0.1629], ["Ga", 0.1667, 0.1667, 0.1629], ["Ga", 0.3333, 0.5, 0.1629], ["Ga", 0.5, 0.8333, 0.1629], ["Ga", 0.5, 0.3333, 0.1629], ["Ga", 0.6667, 0.6667, 0.1629], ["Ga", 0.8333, 1.0, 0.1629], ["Ga", 0.6667, 0.1667, 0.1629], ["Ga", 0.8333, 0.5, 0.1629], ["Ga", 0.0, 0.8333, 0.1629], ["Ga", 1.0, 0.3333, 0.1629], ["N", 0.0, 0.5, 0.1763], ["N", 0.1667, 0.8333, 0.1763], ["N", 0.0, 0.0, 0.1763], ["N", 0.1667, 0.3333, 0.1763], ["N", 0.3333, 0.6667, 0.1763], ["N", 0.3333, 0.1667, 0.1763], ["N", 0.5, 0.5, 0.1763], ["N", 0.6667, 0.8333, 0.1763], ["N", 0.5, 0.0, 0.1763], ["N", 0.6667, 0.3333, 0.1763], ["N", 0.8333, 0.6667, 0.1763], ["N", 0.8333, 0.1667, 0.1763], ["Ga", 0.0, 0.5, 0.2172], ["Ga", 0.1667, 0.8333, 0.2172], ["Ga", 0.0, 0.0, 0.2172], ["Ga", 0.1667, 0.3333, 0.2172], ["Ga", 0.3333, 0.6667, 0.2172], ["Ga", 0.3333, 0.1667, 0.2172], ["Ga", 0.5, 0.5, 0.2172], ["Ga", 0.6667, 0.8333, 0.2172], ["Ga", 0.5, 0.0, 0.2172], ["Ga", 0.6667, 0.3333, 0.2172], ["Ga", 0.8333, 0.6667, 0.2172], ["Ga", 0.8333, 0.1667, 0.2172], ["N", 0.1667, 0.6667, 0.2305], ["N", 0.3333, 1.0, 0.2305], ["N", 0.1667, 0.1667, 0.2305], ["N", 0.3333, 0.5, 0.2305], ["N", 0.5, 0.8333, 0.2305], ["N", 0.5, 0.3333, 0.2305], ["N", 0.6667, 0.6667, 0.2305], ["N", 0.8333, 1.0, 0.2305], ["N", 0.6667, 0.1667, 0.2305], ["N", 0.8333, 0.5, 0.2305], ["N", 0.0, 0.8333, 0.2305], ["N", 1.0, 0.3333, 0.2305], ["H", 0.3333, 1.0, 0.2519], ["H", 0.1667, 0.1667, 0.2519], ["H", 0.3333, 0.5, 0.2519], ["H", 0.5, 0.8333, 0.2519], ["H", 0.6667, 0.6667, 0.2519], ["H", 0.6667, 0.1667, 0.2519], ["H", 0.8333, 0.5, 0.2519], ["H", 0.0, 0.8333, 0.2519], ["H", 1.0, 0.3333, 0.2519], ["O", 0.8146, 0.8484, 0.8592], ["O", 0.173, 0.4923, 0.6923], ["Al", 0.6699, 0.9927, 0.6373], ["O", 0.3365, 0.9075, 0.7495], ["Al", 0.8416, 0.5124, 0.9454], ["Al", 0.3609, 0.9957, 0.9489], ["O", 0.9064, 0.0601, 0.9135], ["O", 0.7794, 0.6071, 0.717], ["O", 0.7052, 0.0461, 0.7292], ["O", 0.8395, 0.1196, 0.6233], ["Al", 0.2149, 0.8985, 0.6906], ["Al", 0.3195, 0.1654, 0.9028], ["O", 0.4441, 0.2842, 0.7362], ["Al", 0.0403, 0.1273, 0.9372], ["Ge", 0.0285, 0.3278, 0.684], ["O", 0.4765, 0.4674, 0.9637], ["Al", 0.8624, 0.0225, 0.8793], ["Ge", 0.8283, 0.5051, 0.8746], ["O", 0.0981, 0.7811, 0.7755], ["Al", 0.4146, 0.7053, 0.9397], ["O", 0.0164, 0.0915, 0.8566], ["Ge", 0.3992, 0.183, 0.6834], ["Al", 0.4753, 0.6764, 0.6398], ["O", 0.1817, 0.1215, 0.9245], ["Ge", 0.6788, 0.8187, 0.791], ["Ge", 0.6855, 0.6867, 0.7319], ["O", 0.043, 0.9116, 0.8179], ["O", 0.5802, 0.2827, 0.6867], ["O", 0.0516, 0.7852, 0.9149], ["Al", 0.8139, 0.2224, 0.7339], ["Al", 0.34, 0.6911, 0.6964], ["O", 0.9896, 0.9742, 0.9611], ["O", 0.6445, 0.1832, 0.8198], ["O", 0.1815, 0.8525, 0.6234], ["O", 0.8056, 0.1194, 0.962], ["O", 0.1911, 0.8855, 0.9645], ["O", 0.2935, 0.1052, 0.7799], ["Ge", 0.6514, 0.998, 0.9462], ["Al", 0.1243, 0.4802, 0.9448], ["O", 0.5911, 0.8179, 0.9588], ["O", 0.0275, 0.179, 0.673], ["O", 0.3884, 0.5718, 0.9176], ["Al", 0.6751, 0.2093, 0.7853], ["O", 0.4514, 0.5122, 0.6264], ["Al", 0.7149, 0.4234, 0.7033], ["O", 0.0062, 0.6119, 0.8683], ["O", 0.8831, 0.319, 0.6672], ["O", 0.7443, 0.4054, 0.7908], ["O", 0.3054, 0.0567, 0.712], ["O", 0.8774, 0.6998, 0.6247], ["O", 0.2158, 0.2343, 0.8199], ["O", 0.8271, 0.9717, 0.8043], ["O", 0.85, 0.5304, 0.6765], ["O", 0.743, 0.823, 0.7074], ["O", 0.3368, 0.2942, 0.6745], ["Ge", 0.4247, 0.4705, 0.8955], ["Al", 0.1417, 0.4676, 0.7323], ["Al", 0.0311, 0.8456, 0.9467], ["O", 0.7426, 0.3357, 0.8598], ["Ge", 0.123, 0.6999, 0.8962], ["O", 0.7816, 0.3693, 0.7306], ["Ge", 0.3621, 0.2666, 0.8016], ["O", 0.1082, 0.3098, 0.9562], ["Al", 0.2009, 0.1986, 0.8548], ["O", 0.5104, 0.5652, 0.7289], ["O", 0.0921, 0.7614, 0.7166], ["O", 0.6352, 0.8237, 0.6249], ["O", 0.62, 0.697, 0.8176], ["O", 0.1587, 0.2996, 0.625], ["O", 0.5132, 0.9915, 0.6259], ["Al", 0.3368, 0.8757, 0.6423], ["O", 0.2816, 0.7909, 0.6763], ["O", 0.8887, 0.6798, 0.9617], ["Al", 0.4462, 0.9484, 0.8998], ["O", 0.8382, 0.2584, 0.7699], ["O", 0.3952, 0.1707, 0.9643], ["O", 0.621, 0.9962, 0.9113], ["O", 0.5511, 0.1192, 0.7593], ["Al", 0.0045, 0.1447, 0.6378], ["O", 0.488, 0.8412, 0.7164], ["Ge", 0.1714, 0.7366, 0.7482], ["O", 0.9739, 0.4798, 0.9611], ["Ge", 0.8627, 0.4382, 0.6458], ["O", 0.3722, 0.8336, 0.9301], ["O", 0.7726, 0.0817, 0.8612], ["O", 0.9818, 0.3015, 0.7201], ["Ge", 0.6555, 0.9162, 0.7023], ["O", 0.5209, 0.0228, 0.9655], ["O", 0.6783, 0.3826, 0.9613], ["Al", 0.6689, 0.1459, 0.8539], ["O", 0.4291, 0.4193, 0.7819], ["O", 0.4632, 0.3432, 0.913], ["O", 0.6943, 0.0078, 0.6722], ["O", 0.5676, 0.8676, 0.7762], ["O", 0.4932, 0.3073, 0.8259], ["O", 0.039, 0.8384, 0.6734], ["Al", 0.5159, 0.9398, 0.7494], ["O", 0.2771, 0.8323, 0.8797], ["Al", 0.9388, 0.693, 0.6955], ["Al", 0.6792, 0.6715, 0.8492], ["Ge", 0.9289, 0.9567, 0.8305], ["O", 0.127, 0.5631, 0.9139], ["O", 0.3018, 0.934, 0.8206], ["O", 0.4996, 0.0415, 0.8672], ["Ge", 0.3948, 0.4052, 0.746], ["O", 0.7481, 0.5518, 0.8465], ["O", 0.5608, 0.5891, 0.8757], ["O", 0.332, 0.0247, 0.6631], ["O", 0.0142, 0.998, 0.6247], ["Al", 0.6722, 0.372, 0.8265], ["O", 0.3964, 0.0667, 0.9154], ["O", 0.0436, 0.5348, 0.7544], ["O", 0.7095, 0.3545, 0.6266], ["O", 0.2757, 0.0977, 0.868], ["O", 0.4661, 0.6864, 0.6749], ["O", 0.231, 0.3824, 0.7421], ["Al", 0.3302, 0.3344, 0.6395], ["O", 0.2779, 0.6068, 0.9644], ["O", 0.0117, 0.5175, 0.6253], ["O", 0.348, 0.7149, 0.6249], ["O", 0.2618, 0.6543, 0.7315], ["O", 0.277, 0.332, 0.8799], ["O", 0.3631, 0.22, 0.6219], ["Al", 0.327, 0.9773, 0.8542], ["Al", 0.8699, 0.4365, 0.7647], ["Al", 0.3828, 0.1038, 0.7477], ["O", 0.7985, 0.4975, 0.9103], ["Al", 0.1813, 0.9264, 0.7976], ["O", 0.7455, 0.7509, 0.7649], ["Al", 0.5044, 0.3417, 0.949], ["Al", 0.0248, 0.847, 0.6368]]}, "definitions": "The barrier for holes is the channel's valence edge less the insulator's, and that for electrons is the insulator's conduction edge less the channel's. By our own rule, the glass's valence edge passes over one filled level for every 20 anions, which in oxides usually puts it 0.2 to 0.7 eV under the highest, and with nitrogen can put it further. Its conduction edge passes over up to as many empty levels that are spread over fewer than ten atoms.", "run_times": ["r²SCAN and HSE06 on the channel's crystal (4 atoms): 11 s on 16 vCPUs (Intel Xeon).", "melt, quench and vibrations of the glass with PET-MAD, 6 runs (122 atoms): 4,022 to 5,899 s each on 4 vCPUs (AMD EPYC).", "r²SCAN relaxation of the glass in the DFT code, 5 runs (122 atoms): 102 to 635 s each on 16 vCPUs (AMD EPYC, Intel Xeon).", "levels of the glass in the DFT code, once with HSE06 and twice with dielectric-dependent PBE0, 5 runs (122 atoms): 272 to 422 s each on 16 vCPUs (AMD EPYC).", "r²SCAN relaxation of the glass in the DFT code, with no result: 557 s on 16 vCPUs (Intel Xeon).", "melt and quench of the insulator on the channel with PET-MAD, 10 runs (299 atoms): 1,350 to 2,890 s each on 16 vCPUs (AMD EPYC).", "r²SCAN relaxation of the stack in the DFT code, 10 runs (389 atoms): 254 to 959 s each on 16 vCPUs (AMD EPYC, Intel Xeon)."]}